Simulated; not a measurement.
{"formula": "Nb(S2)(P2S6)", "space_group": "Cmce", "property": "surface energy and band edges", "of": {"face": "(0 0 1)", "termination": "S, with 2 S at 0.46 Å beneath it as cut"}, "method": {"name": "r²SCAN+rVV10 on a slab, with HSE06 for the band edges that are marked so", "program": "dft", "known_error": "In our tests on ten faces, ionisation energies were on average 0.4 eV off in HSE06 and 0.8 in r²SCAN, and up to 1.1 and 1.7 too low (MgO), and seven faces' affinities 0.3 and 0.4 eV off on average, and up to 0.9 and 1.2; the surface energy is untested."}, "notes": ["Layers, chains or molecules can stay where the learned potential left them, with forces under the limit, so the outer atoms' moves are unsure.", "The cut breaks no bond between nearest neighbours.", "The slab is bare and stoichiometric. A learned potential (PET-OMat) chose its cut and starting positions, from which r²SCAN+rVV10 relaxed it, with its middle held. A reconstruction may have been missed.", "The remaining notes are on the crystal's structure and ground state.", "A real form can lie above another if it is made at high pressure or temperature. DFT can also misrank two forms, as r²SCAN puts rutile above anatase, and hcp Co above bcc.", "The gap in r²SCAN+rVV10 is typically 20 to 30% too narrow, by our tests."], "structure": {"cell": {"a": 20.206, "b": 11.619, "c": 9.576}, "sites": [["Nb", "8d", 0.0705, 0, 0], ["P", "16g", 0.1889, 0.1862, 0.0162], ["S", "8f", 0, 0.014, 0.7845], ["S", "8f", 0, 0.143, 0.1253], ["S", "16g", 0.113, 0.1896, 0.8822], ["S", "16g", 0.1668, 0.0754, 0.1673], ["S", "16g", 0.2178, 0.1476, 0.5778]], "relaxed_in": "r²SCAN+rVV10", "starting_structure": "a measured one from the Crystallography Open Database", "slab": {"atoms": 132, "thickness_A": 28.7, "surface_cell": {"a": 11.65, "b": 11.65, "gamma": 59.8}}}, "values": {"surface_energy_J_per_m2": 0.097, "cleavage_energy_meV_per_A2": 12.1, "ionisation_energy_eV": 5.61, "electron_affinity_eV": 4.06, "ionisation_energy_hse06_eV": 5.98, "electron_affinity_hse06_eV": 3.73, "gap_at_face_eV": 1.55, "tensile_surface_stress_averaged_over_directions_N_per_m": 0.0, "outer_atoms_move_out_from_slab_middle_A": {"S": 0.03}}, "ground_state": {"method": "r²SCAN+rVV10", "program": "dft", "energy_above_hull_meV_per_atom": 10, "magnetic_order": "none"}, "notes_on_the_results": {"notes": ["The remaining notes are on the crystal's structure and ground state.", "The crystal lies 10 meV per atom above another structure of this formula, a measured one (COD 1536801) in space group P-4n2."]}, "run_times": {"this_property": ["The learned potential PET-OMat, first guess at the structure, which DFT may not use (44 atoms): 10 s on 4 vCPUs (AMD EPYC).", "The learned potential PET-OMat, screening and relaxations of candidate slabs, 3 runs: from 2.6 min (at most 128 atoms, 1 face) to 12 min (at most 200 atoms, 7 faces) on 16 vCPUs (AMD EPYC), summing to 17 min.", "r²SCAN+rVV10 relaxation in a fixed cell, 4 runs (4 k-points, cell with vacuum): from 54 s (88 atoms, 5 steps) to 2.8 min (88 atoms, 9 steps) on 16 vCPUs (Intel Xeon), summing to 7.9 min.", "r²SCAN+rVV10 single point, 8 runs: from 8 s (44 atoms, 12 k-points) to 92 s (132 atoms, 4 k-points, cell with vacuum) on 16 vCPUs (Intel Xeon), summing to 5.8 min.", "r²SCAN+rVV10 single point with band energies, 4 runs: from 14 s (44 atoms, 8 k-points, bands at 1 k-point) to 4.1 min (132 atoms, 4 k-points, bands at 10 k-points, cell with vacuum) on 16 vCPUs (Intel Xeon), summing to 8.7 min.", "HSE06 single point with band energies (44 atoms, 6 k-points, bands at 3 k-points): 33 s on 32 vCPUs (AMD EPYC).", "HSE06 single point, 2 runs (88 atoms, cell with vacuum): 3.6 min (2 k-points) and 5.4 min (4 k-points) on 16 vCPUs (Intel Xeon).", "Together these used 13 vCPU-hours.", "These runs were for 2 cuts of its faces together."]}}